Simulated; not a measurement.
{"formula": "Rb2NbCl6", "space_group": "Fm-3m", "property": "electric field gradients and quadrupole couplings", "method": {"name": "r²SCAN+rVV10", "program": "dft", "known_error": "In our tests on 74 crystals, none a known magnet or with a U, 83 quadrupole couplings lay typically 10% from the measured ones, but small ones can be far off, and in four salts with nearly degenerate d orbitals Fe's Mössbauer splittings were mostly 1.6 to 3 times too large."}, "notes": ["The gradients are for atoms at rest. Vzz is the tensor's principal value of largest size. A coupling is the size of eQVzz/h, for the isotope's tabulated quadrupole moment Q (Stone, IAEA, INDC(NDS)-0833, 2021).", "The gradients are those of the magnetic state, whose order, uneven filling of the orbitals or slight distortion can give a site a gradient or an asymmetry that the structure's symmetry forbids. Where it makes a site's atoms differ, the largest is given. An NQR line leaves out the hyperfine field of that order, which would split it.", "The remaining notes are on the crystal's structure and ground state.", "Without a U, the gap in r²SCAN+rVV10 of a compound with moments on an open d shell can be several times too narrow.", "r²SCAN+rVV10 can choose the wrong magnetic order, or give one to a crystal that really has none."], "caution": "The crystal's structure or ground state is in some doubt; see the notes after the results.", "structure": {"cell": {"a": 9.951}, "sites": [["Rb", "8c", 0.25, 0.25, 0.25], ["Nb", "4a", 0, 0, 0], ["Cl", "24e", 0.2431, 0, 0]], "relaxed_in": "r²SCAN+rVV10", "starting_structure": "a calculated one from the Materials Project"}, "values": {"sites": {"Rb": {"Vzz_1e21_V_per_m2": -0.64, "asymmetry": 0.0, "isotope": "87Rb", "quadrupole_coupling_size_MHz": 2.07, "highest_NQR_line_MHz": 1.03}, "Nb": {"Vzz_1e21_V_per_m2": -14.3, "asymmetry": 0.0, "isotope": "93Nb", "quadrupole_coupling_size_MHz": 111, "highest_NQR_line_MHz": 18.4}, "Cl": {"Vzz_1e21_V_per_m2": 6.52, "asymmetry": 0.47, "Vzz_axis": "along ⟨100⟩ (towards a neighbouring Nb)", "isotope": "35Cl", "quadrupole_coupling_size_MHz": 12.9, "highest_NQR_line_MHz": 6.67}}}, "ground_state": {"method": "r²SCAN+rVV10", "program": "dft", "energy_above_hull_meV_per_atom": 0, "magnetic_order": "ferromagnetic"}, "notes_on_the_results": {"notes": ["By Löwdin's projections, Cl's p orbital along the axis of Vzz holds 1.74 electrons, and the two across it 1.88 each on average. These counts move charge from anions to cations, so they compare only between sites with like neighbours, and to about 0.03 electron. In our tests an imbalance of under 0.2 electron followed the gradient poorly.", "The remaining notes are on the crystal's structure and ground state.", "A distortion to a lower symmetry strains the crystal by up to 1.0% and shifts atoms by up to 0.01 Å, which is averaged out in the structure that is given."]}, "run_times": {"this_property": ["r²SCAN+rVV10 single point with electric field gradients (9 atoms, 196 k-points, spin-polarised): 47 s on 4 vCPUs (AMD EPYC).", "r²SCAN+rVV10 single point (9 atoms, 196 k-points, spin-polarised): 57 s on 4 vCPUs (AMD EPYC).", "Together these used 6.9 vCPU-minutes."]}}